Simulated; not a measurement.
{"formula": "SnI2O6F2", "space_group": "P2_1", "property": "effective masses", "method": {"name": "r²SCAN+rVV10 without spin–orbit coupling or phonons, as the bare bands' conductivity masses, averaged over each edge's carriers at 300 K", "program": "The DFT code and BoltzTraP2 26.3.1", "known_error": "We have no test on bands as narrow as its holes', whose masses depend strongly on the functional, and whose real carriers often hop as small polarons, while in our tests the electrons' masses of 12 semiconductors were 8% off HSE06's."}, "notes": ["A carrier's mass is the harmonic mean over directions.", "The distance to the next band is the least at one k-point, among the states within 0.1 eV of the edge.", "Spin–orbit coupling on its heavy atoms can change the masses markedly.", "Coordinates of k are in the reciprocal axes of the conventional cell.", "The remaining notes are on the crystal's structure and ground state.", "The gap in r²SCAN+rVV10 is typically 20 to 30% too narrow, by our tests."], "caution": "Some of these results are doubtful; see the notes after them.", "values": {"electron_mass_mₑ": 1.1, "electron_masses_by_direction_mₑ": {"normal to the ab plane": 0.74, "along a": 0.9, "along b": 5.5}, "electron_mass_within_layers_mₑ": 0.81, "electron_density_of_states_mass_mₑ": 1.7, "effective_density_of_conduction_states_at_300_K_per_cm3": 5.5e+19, "conduction_bottom_at": "zone-boundary point k = (0, 0, 0.5)", "distance_to_the_next_conduction_band_eV": 0.0, "hole_mass_mₑ": 6.7, "hole_masses_by_direction_mₑ": {"at 2° from [10−1]": 3.0, "along b": 12, "at 10° from [101]": 36}, "hole_mass_within_layers_mₑ": 5.5, "hole_density_of_states_mass_mₑ": 12, "effective_density_of_valence_states_at_300_K_per_cm3": 1e+21, "valence_top_at": "near k = (0.32, 0, −0.24)", "distance_to_the_next_valence_band_eV": 0.0}, "structure": {"cell": {"a": 5.421, "b": 9.868, "c": 6.157, "beta": 104.79}, "sites": [["Sn", "2a", 0.1947, 0, 0.289], ["I", "2a", 0.1966, 0.3885, 0.358], ["I", "2a", 0.4115, 0.619, 0.0592], ["O", "2a", 0.0512, 0.8741, 0.4869], ["O", "2a", 0.1393, 0.5667, 0.2856], ["O", "2a", 0.1402, 0.607, 0.8092], ["O", "2a", 0.3463, 0.1349, 0.1058], ["O", "2a", 0.4628, 0.4025, 0.6116], ["O", "2a", 0.4769, 0.4412, 0.1241], ["F", "2a", 0.0978, 0.8634, 0.0479], ["F", "2a", 0.2931, 0.1363, 0.5338]], "relaxed_in": "r²SCAN+rVV10", "starting_structure": "a measured one from the Crystallography Open Database"}, "ground_state": {"method": "r²SCAN+rVV10", "program": "dft", "energy_above_hull_meV_per_atom": 0, "magnetic_order": "none"}, "notes_on_the_results": {"notes": ["HSE06 puts the valence top near k = (0.5, 0.01, 0), so the holes' masses may differ from these."]}, "run_times": {"this_property": ["r²SCAN+rVV10 single point with band energies, 5 runs (22 atoms, 32 k-points): from 19 s (bands at 58 k-points) to 90 s (bands at 320 k-points) on 16 vCPUs (AMD EPYC), summing to 4.3 min.", "r²SCAN+rVV10 single point with band energies (22 atoms, 32 k-points, bands at 1 k-point): 21 s on 4 vCPUs (AMD EPYC).", "BoltzTraP2, band interpolation and Boltzmann transport (22 atoms, 8 bands, 569 irreducible k-points): 7 s on 4 vCPUs (Intel Xeon).", "Together these used 70 vCPU-minutes."]}}